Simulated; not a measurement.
{"formula": "C7H7ClN2", "space_group": "Cc", "property": "band gap", "method": {"name": "HSE06, without phonons or spin–orbit coupling, but for the values that name the coupling", "program": "dft", "known_error": "In our tests on crystals of molecules or rare-gas atoms, HSE06's gap was 2 to 4.6 eV narrower than our G₀W₀'s and 3.8 narrower than one measured band gap, though 0.3 above one edge of absorption."}, "notes": ["HSE06's band edges were sought on its k-mesh, at points where the ground state's bands lie at or near their edges, and where its own levels pointed to a narrower gap. So a place that symmetry doesn't fix is usually taken from those bands, and is only rough.", "Coordinates of k are in the reciprocal axes of the conventional cell."], "values": {"band_gap_eV": 4.36, "gap_type": "indirect", "valence_top_at": "near k = (0.49, 0, −0.04)", "conduction_bottom_at": "Γ", "least_direct_gap_eV": 4.5, "least_direct_gap_at": "Γ", "band_gap_with_spin_orbit_eV": 4.35}, "structure": {"cell": {"a": 5.598, "b": 15.18, "c": 8.051, "beta": 94.59}, "sites": [["C", "4a", 0, 0.0318, 0], ["C", "4a", 0.0318, 0.0589, 0.4786], ["C", "4a", 0.1617, 0.091, 0.9413], ["C", "4a", 0.2258, 0.0888, 0.3944], ["C", "4a", 0.3566, 0.0604, 0.8613], ["C", "4a", 0.3691, 0.3825, 0.0482], ["C", "4a", 0.3878, 0.0295, 0.337], ["H", "4a", 0.1004, 0.2045, 0.2883], ["H", "4a", 0.1364, 0.1611, 0.9579], ["H", "4a", 0.2595, 0.2195, 0.4731], ["H", "4a", 0.4039, 0.1949, 0.3006], ["H", "4a", 0.3501, 0.4443, 0.5644], ["H", "4a", 0.4825, 0.1067, 0.8147], ["H", "4a", 0.5355, 0.0543, 0.2712], ["N", "4a", 0.2352, 0.3374, 0.1101], ["N", "4a", 0.2509, 0.1821, 0.3619], ["Cl", "4a", 0.2372, 0.2913, 0.6816]], "relaxed_in": "r²SCAN+rVV10", "starting_structure": "a measured one from the Crystallography Open Database"}, "ground_state": {"method": "r²SCAN+rVV10", "program": "dft", "energy_above_hull_meV_per_atom": 229, "band_gap_eV": 3.54, "magnetic_order": "none"}, "notes_on_the_results": {"notes": ["The gap with spin–orbit coupling is HSE06's, less the 0.01 eV that the coupling takes from the gap in r²SCAN on this structure."]}, "run_times": {"this_property": ["HSE06 single point with band energies (34 atoms, 20 k-points, bands at 4 k-points): 24 s on 16 vCPUs (AMD EPYC).", "r²SCAN single point (34 atoms, 24 k-points): 15 s on 4 vCPUs (AMD EPYC).", "r²SCAN single point (34 atoms, 128 k-points): 16 s on 16 vCPUs (AMD EPYC).", "r²SCAN single point with band energies, 3 runs (34 atoms, 24 k-points): from 7 s (bands at 15 k-points) to 13 s (bands at 68 k-points) on 16 vCPUs (AMD EPYC), summing to 28 s.", "r²SCAN+SOC single point with band energies (34 atoms, 24 k-points, with a search for the band edges over many further k-points): 55 s on 16 vCPUs (AMD EPYC).", "Together these used 34 vCPU-minutes.", "Of these, the runs added for a study of the band edges with spin–orbit coupling (methods run: r²SCAN, r²SCAN+SOC) used 27 vCPU-minutes.", "A calculation may also rest on runs that weren't added for it."]}}